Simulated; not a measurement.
{"formula": "Mg14CrVO16", "space_group": "P4/mmm", "property": "relaxed structure and formation energy", "method": {"name": "r²SCAN+U (U = 1 eV on Cr and 1 eV on V)", "program": "dft", "known_error": "On oxides and halides with a U in our tests, it missed measured formation enthalpies by 0.03 eV per atom and volumes by 1% on average. Its competing phases and elements may have used any of our builds. Put on one zero, their energies agreed within 0.13 meV per atom in nine of ten, but about one magnetic run in fifty ended in another state."}, "notes": ["A learned potential took the relaxation's first steps, and DFT finished it. No distortion of lower symmetry was looked for, except any that an order of spins or orbitals brings, so the crystal may be unstable against one.", "The hull is built from a list of measured and predicted phases of these elements, in the same method. Most of those were relaxed by a learned potential and then loosely by DFT, which in a few left the potential's cell as it was.", "The energies of the metals with a U, and of O₂, F₂ and Cl₂, each have a shift that is fitted to measured formation enthalpies.", "A label such as Mg1 counts that element's sites, in the structure's order.", "The formation energy is relative to hcp Mg, Cr's fitted energy, V's fitted energy and O₂'s fitted energy.", "Our list of phases has no other structure of this formula, so none was compared.", "The relaxed crystal is itself among the listed phases, one from the Materials Project.", "In our tests on oxides, the gap in r²SCAN with a U missed measured ones by 0.5 eV on average, and was about as often too wide as too narrow.", "r²SCAN+U can choose the wrong magnetic order, or give one to a crystal that really has none."], "caution": "Some of these results are doubtful; see the notes after them.", "values": {"formation_energy_eV_per_atom": -2.885, "energy_above_hull_meV_per_atom": 45, "band_gap_eV": 1.2, "density_g_per_cm3": 3.84, "volume_Å3_per_atom": 9.45, "magnetic_order": "antiferromagnetic", "kind_of_order_is_decided_in_this_method": true, "net_moment_μB_per_formula_unit": 0.0, "dimensions_of_bonding": 3, "is_polar": false, "nearest_neighbours_Å": {"Mg–O": 2.05, "Cr–O": 2.1, "V–O": 2.1}, "neighbours": {"Mg1": "6 O (2 at 2.05, 2 at 2.09 and 2 at 2.10 Å) [MgO₆ octahedron]", "Mg2, Mg3 and Mg4": "6 O at 2.09 to 2.16 Å [MgO₆ octahedron, angles 87 to 94°]", "Cr": "6 O (2 at 2.10 and 4 at 2.19 Å) [CrO₆ octahedron]", "V": "6 O (2 at 2.10 and 4 at 2.15 Å) [VO₆ octahedron]", "O1": "2 Cr at 2.10 Å and 4 Mg at 2.16 Å", "O2": "2 V at 2.10 Å and 4 Mg at 2.13 Å", "O3 and O4": "6 Mg at 2.09 to 2.13 Å", "O5": "5 Mg (1 at 2.05, 2 at 2.10 and 2 at 2.13 Å) and 1 Cr at 2.19 Å", "O6": "5 Mg (1 at 2.09, 2 at 2.10 and 2 at 2.12 Å) and 1 V at 2.15 Å"}, "shortest_distances_of_other_pairs_Å": {"Mg–Mg": 2.96, "Mg–V": 2.99, "Mg–Cr": 3.01}, "lowest_mixture_of_other_formulas": [{"formula": "MgO", "space_group": "Fm-3m", "share_of_atoms": 0.833, "formation_energy_eV_per_atom": -3.047, "structure_is_from": "the Materials Project"}, {"formula": "MgV2O4", "space_group": "I4_1/a", "share_of_atoms": 0.109, "formation_energy_eV_per_atom": -2.7, "structure_is_from": "the Materials Project"}, {"formula": "MgCr2O4", "space_group": "Fd-3m", "share_of_atoms": 0.036, "formation_energy_eV_per_atom": -2.621, "structure_is_from": "the Materials Project"}, {"formula": "Cr", "share_of_atoms": 0.021}], "energy_above_that_mixture_meV_per_atom": 45}, "structure": {"cell": {"a": 8.494, "c": 4.191}, "sites": [["Mg", "2e", 0, 0.5, 0.5], ["Mg", "4k", 0.2503, 0.2503, 0.5], ["Mg", "4l", 0.2537, 0, 0], ["Mg", "4n", 0.2495, 0.5, 0], ["Cr", "1b", 0, 0, 0.5], ["V", "1d", 0.5, 0.5, 0.5], ["O", "1a", 0, 0, 0], ["O", "1c", 0.5, 0.5, 0], ["O", "2f", 0, 0.5, 0], ["O", "4j", 0.2497, 0.2497, 0], ["O", "4m", 0.2582, 0, 0.5], ["O", "4o", 0.2465, 0.5, 0.5]], "relaxed_in": "r²SCAN+U (U = 1 eV on Cr and 1 eV on V)", "before_relaxation": {"source": "a calculated one from the Materials Project", "space_group": "P4/mmm", "cell": {"a": 8.524, "c": 4.327}, "sites": [["Mg", "2e", 0, 0.5, 0.5], ["Mg", "4k", 0.2501, 0.2501, 0.5], ["Mg", "4l", 0.2497, 0, 0], ["Mg", "4n", 0.2488, 0.5, 0], ["Cr", "1b", 0, 0, 0.5], ["V", "1d", 0.5, 0.5, 0.5], ["O", "1a", 0, 0, 0], ["O", "1c", 0.5, 0.5, 0], ["O", "2f", 0, 0.5, 0], ["O", "4j", 0.2503, 0.2503, 0], ["O", "4m", 0.2535, 0, 0.5], ["O", "4o", 0.2453, 0.5, 0.5]]}}, "notes_on_the_results": {"notes": ["Through its 6 O, each Mg shares edges with 10 to 12 Mg, 0 to 2 Cr and 0 to 2 V, and corners with 2 to 6 Mg (Mg–O–Mg 176 to 180°), 0 to 2 Cr and 0 to 2 V. Through its 6 O, Cr shares edges with 12 Mg, and corners with 4 Mg and 2 Cr (Cr–O–Cr 180°). Through its 6 O, V shares edges with 12 Mg, and corners with 4 Mg and 2 V (V–O–V 180°).", "The lowest calculated mixture of competing phases rests on the fitted energy of Cr, with which that metal's compounds are usually off by 0.1 eV for each of its atoms, and seldom by over 0.3. Alloys and other metal-rich compounds of Cr are left out in r²SCAN+U, and one of them might lower the mixture.", "Occupations of the d shells' natural orbitals, out of 1 for each spin, with U = 1 eV on Cr and 1 eV on V: Cr, majority 1.00 × 3, 0.99, 0.21 and minority 0.15, 0.12, 0.06 × 2, 0.05; V, majority 0.99 × 3, 0.16 × 2 and minority 0.14, 0.13, 0.06 × 2, 0.05.", "The electrons with a U may settle in several states, and this is the lowest that a search found in this cell.", "Whether the band gap is direct is left open, since the calculated cell, of 64 atoms, is nearly 32 copies of a smaller one, whose bands it folds together."]}, "run_times": {"relaxation_and_ground_state": ["The learned potential PET-OMat, first guess at the structure, which DFT may not use (32 atoms): 12 s on 4 vCPUs (Intel Xeon).", "r²SCAN+U single point, 3 runs (32 atoms, spin-polarised): from 36 s (64 k-points, light settings) to 65 s (32 k-points) on 4 vCPUs (Intel Xeon), summing to 2.6 min.", "r²SCAN+U single point, 14 runs (spin-polarised): from 9 s (32 atoms, 72 k-points, light settings) to 56 s (128 atoms, 16 k-points, light settings) on 16 vCPUs, summing to 5.5 min.", "r²SCAN+U search for the lowest filling of the orbitals, 2 runs (spin-polarised, light settings): 46 s (64 atoms, 4 k-points) and 4.9 min (32 atoms, 8 k-points) on 4 vCPUs (Intel Xeon).", "r²SCAN+U relaxation, 2 runs (72 k-points, spin-polarised): 15 s (32 atoms, 5 steps) and 49 s (64 atoms, 4 steps) on 16 vCPUs (AMD EPYC).", "r²SCAN+U single point with band energies, 3 runs (64 atoms, 72 k-points, spin-polarised): from 47 s (bands at 40 k-points) to 69 s (bands at 53 k-points) on 16 vCPUs, summing to 2.9 min.", "Together these used 3.1 vCPU-hours."]}}